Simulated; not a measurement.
{"formula": "HgCd2F6", "space_group": "P4_2/mnm", "property": "electric field gradients and quadrupole couplings", "method": {"name": "r²SCAN", "program": "dft", "known_error": "These runs use's own PAW data, which differ from the ground state's."}, "notes": ["The gradients are for atoms at rest. Vzz is the tensor's principal value of largest size. A coupling is the size of eQVzz/h, for the isotope's tabulated quadrupole moment Q (Stone, IAEA, INDC(NDS)-0833, 2021). A site's number counts its element's sites in the structure's order.", "Spin–orbit coupling is left out, which can move the gradients at and beside Hg. In our tests it moved some heavy elements' by next to nothing, and Bi's in Bi₂Se₃ by over half.", "We haven't compared a gradient at Hg with measurement, so the known error doesn't cover it.", "The remaining notes are on the crystal's structure and ground state.", "The gap of a halide in r²SCAN is typically 25 to 35% too narrow, by our tests.", "With spin–orbit coupling a gap in r²SCAN is usually too narrow, so it needn't be nearer the real one than the gap without."], "structure": {"cell": {"a": 5.136, "c": 10.729}, "sites": [["Hg", "2a", 0, 0, 0], ["Cd", "4e", 0, 0, 0.3332], ["F", "4f", 0.3122, 0.3122, 0], ["F", "8j", 0.3045, 0.3045, 0.3282]], "relaxed_in": "r²SCAN", "starting_structure": "a calculated one from the Alexandria database"}, "values": {"sites": {"Hg": {"Vzz_1e21_V_per_m2": 12.9, "asymmetry": 0.01, "Vzz_axis": "at right angles to c", "isotope": "201Hg", "quadrupole_coupling_size_MHz": 120, "highest_NQR_line_MHz": 60.2}, "Cd": {"Vzz_1e21_V_per_m2": 5.63, "asymmetry": 0.2}, "F1": {"Vzz_1e21_V_per_m2": -7.85, "asymmetry": 0.62}, "F2": {"Vzz_1e21_V_per_m2": -7.76, "asymmetry": 0.32}}}, "ground_state": {"method": "r²SCAN", "program": "dft", "energy_above_hull_meV_per_atom": 51, "magnetic_order": "none"}, "notes_on_the_results": {"notes": ["Among the atoms of Hg, Vzz lies along 2 different directions."]}, "run_times": {"this_property": ["r²SCAN single point with electric field gradients (18 atoms, 128 k-points): 21 s on 4 vCPUs (Intel Xeon)."]}}